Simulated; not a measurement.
{"formula": "Y6PtAs2Te3", "space_group": "C2/m", "property": "electric field gradients and quadrupole couplings", "method": {"name": "r²SCAN+rVV10", "program": "dft", "known_error": "In our tests on 74 crystals, 83 quadrupole couplings of various elements lay typically 10% from the measured ones, and within 25% four times in five, though small ones can be far off."}, "notes": ["The gradients are for atoms at rest. Vzz is the tensor's principal value of largest size. A coupling is the size of eQVzz/h, for the isotope's tabulated quadrupole moment Q (Stone, IAEA, INDC(NDS)-0833, 2021). A site's number counts its element's sites in the structure's order.", "Spin–orbit coupling is left out, which can move the gradients at and beside Pt and Te. In our tests it moved some heavy elements' by next to nothing, and Bi's in Bi₂Se₃ by over half."], "caution": "Some of these results are doubtful; see the notes after them.", "values": {"sites": {"Y1": {"Vzz_1e21_V_per_m2": -2.93, "asymmetry": 0.01}, "Y2": {"Vzz_1e21_V_per_m2": 0.5, "asymmetry": 0.71}, "Y3": {"Vzz_1e21_V_per_m2": -1.41, "asymmetry": 0.68}, "Pt": {"Vzz_1e21_V_per_m2": null}, "As": {"Vzz_1e21_V_per_m2": 0.98, "asymmetry": 0.53, "Vzz_axis": "at 68° to its shortest bond (to Y)", "isotope": "75As", "quadrupole_coupling_size_MHz": 7.35, "highest_NQR_line_MHz": 3.85}, "Te1": {"Vzz_1e21_V_per_m2": 4.4, "asymmetry": 0.71}, "Te2": {"Vzz_1e21_V_per_m2": 2.13, "asymmetry": 0.42}}}, "structure": {"cell": {"a": 18.627, "b": 4.159, "c": 8.574, "beta": 104.25}, "sites": [["Y", "4i", 0.1593, 0, 0.0985], ["Y", "4i", 0.1726, 0, 0.5652], ["Y", "4i", 0.4941, 0, 0.7778], ["Pt", "2a", 0, 0, 0], ["As", "4i", 0.332, 0, 0.6642], ["Te", "2c", 0, 0, 0.5], ["Te", "4i", 0.331, 0, 0.1689]], "relaxed_in": "r²SCAN+rVV10", "starting_structure": "a calculated one from the Alexandria database"}, "ground_state": {"method": "r²SCAN+rVV10", "program": "dft", "energy_above_hull_meV_per_atom": 39, "magnetic_order": "none"}, "notes_on_the_results": {"notes": ["In 10²¹ V/m², Vzz comes out as −33.0 (asymmetry 0.09) at Pt. That isn't given as a value, since it's what is left of large parts that cancel, on which our codes have disagreed.", "At As, a coarser mesh of k-points changes the gradient by 6%.", "By Löwdin's projections, As's p orbital along the axis of Vzz holds 1.38 electrons, and the two across it 1.36 each on average. These counts move charge from anions to cations, so they compare only between sites with like neighbours, and to about 0.03 electron. In our tests an imbalance of under 0.2 electron followed the gradient poorly.", "At Y1, Y2, Y3, Te1 and Te2, a coarser mesh of k-points may change the gradient by up to a quarter, or by 0.04 × 10²¹ V/m² where it is small."]}, "run_times": {"this_property": ["r²SCAN+rVV10 single point with electric field gradients, 2 runs (12 atoms): 23 s (288 k-points) and 32 s (600 k-points) on 16 vCPUs (AMD EPYC).", "r²SCAN+rVV10 single point (12 atoms, 288 k-points): 27 s on 16 vCPUs (AMD EPYC).", "Together these used 22 vCPU-minutes."]}}